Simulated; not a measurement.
{"formula": "Cs3CoBr5", "space_group": "I4/mcm", "property": "electric field gradients and quadrupole couplings", "method": {"name": "r²SCAN+U+rVV10 (U = 2.3 eV on Co)", "program": "dft", "known_error": "In our tests on 74 crystals, none a known magnet or with a U, 83 quadrupole couplings lay typically 10% from the measured ones, but small ones can be far off, and in four salts with nearly degenerate d orbitals Fe's Mössbauer splittings were mostly 1.6 to 3 times too large."}, "notes": ["The gradients are for atoms at rest. Vzz is the tensor's principal value of largest size. A coupling is the size of eQVzz/h, for the isotope's tabulated quadrupole moment Q (Stone, IAEA, INDC(NDS)-0833, 2021). A site's number counts its element's sites in the structure's order.", "The gradients are those of the magnetic state, whose order, uneven filling of the orbitals or slight distortion can give a site a gradient or an asymmetry that the structure's symmetry forbids. Where it makes a site's atoms differ, the largest is given. An NQR line leaves out the hyperfine field of that order, which would split it.", "The remaining notes are on the crystal's structure and ground state.", "In our tests on five chlorides and bromides, the gap in r²SCAN with a U was up to 1.5 eV too narrow.", "r²SCAN+U+rVV10 can choose the wrong magnetic order, or give one to a crystal that really has none."], "caution": "The crystal's structure or ground state is in some doubt; see the notes after the results.", "values": {"sites": {"Cs1": {"Vzz_1e21_V_per_m2": -2.97, "asymmetry": 0.0, "isotope": "133Cs", "quadrupole_coupling_size_MHz": 0.246, "highest_NQR_line_MHz": 0.053}, "Cs2": {"Vzz_1e21_V_per_m2": -6.49, "asymmetry": 0.11, "isotope": "133Cs", "quadrupole_coupling_size_MHz": 0.538, "highest_NQR_line_MHz": 0.115}, "Co": {"Vzz_1e21_V_per_m2": -0.5, "asymmetry": 0.0, "isotope": "59Co", "quadrupole_coupling_size_MHz": 5.03, "highest_NQR_line_MHz": 1.08}, "Br1": {"Vzz_1e21_V_per_m2": 1.13, "asymmetry": 0.0, "Vzz_axis": "along c (towards a neighbouring Cs)", "isotope": "79Br", "quadrupole_coupling_size_MHz": 8.42, "highest_NQR_line_MHz": 4.21}, "Br2": {"Vzz_1e21_V_per_m2": 17.8, "asymmetry": 0.07, "Vzz_axis": "towards a neighbouring Co", "isotope": "79Br", "quadrupole_coupling_size_MHz": 133, "highest_NQR_line_MHz": 66.5}}}, "structure": {"cell": {"a": 9.471, "c": 15.133}, "sites": [["Cs", "4a", 0, 0, 0.25], ["Cs", "8h", 0.1577, 0.6577, 0], ["Co", "4b", 0, 0.5, 0.25], ["Br", "4c", 0, 0, 0], ["Br", "16l", 0.1453, 0.6453, 0.3437]], "relaxed_in": "r²SCAN+U+rVV10 (U = 2.3 eV on Co)", "starting_structure": "a measured one from the Crystallography Open Database"}, "ground_state": {"method": "r²SCAN+U+rVV10", "program": "dft", "energy_above_hull_meV_per_atom": 0, "magnetic_order": "ferromagnetic", "kind_of_order_is_decided_in_this_method": false}, "notes_on_the_results": {"notes": ["By Löwdin's projections, Br1's p orbital along the axis of Vzz holds 1.83 electrons, and the two across it 1.82 each on average; Br2's p orbital along the axis of Vzz holds 1.74 electrons, and the two across it 1.86 each on average. These counts move charge from anions to cations, so they compare only between sites with like neighbours, and to about 0.03 electron. In our tests an imbalance of under 0.2 electron followed the gradient poorly.", "The remaining notes are on the crystal's structure and ground state.", "The magnetic order is undecided, since the lowest states are too close to rank with confidence.", "The gap depends on the order: in r²SCAN+U+rVV10 and on the same k-points, another state, with opposed spins and no net moment, has a gap that is 0.08 eV wider.", "The electrons with a U may settle in several states, and this is the lowest that a search found in this cell."]}, "run_times": {"this_property": ["r²SCAN+U+rVV10 single point with electric field gradients (18 atoms, 75 k-points, spin-polarised): 33 s on 16 vCPUs (AMD EPYC).", "r²SCAN+U+rVV10 single point (18 atoms, 75 k-points, spin-polarised): 42 s on 16 vCPUs (AMD EPYC).", "Together these used 20 vCPU-minutes."]}}